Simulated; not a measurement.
{"formula": "C22H28N2NiO10", "space_group": "P-1", "property": "refractive index and optical absorption", "method": {"name": "r²SCAN+rVV10 by independent particles, moved to HSE06's gap, without excitons, local fields, phonons or spin–orbit coupling", "program": "dft", "known_error": "We have no test on magnets, and in our tests on 54 other crystals with direct gaps over 1.2 eV, it missed the refractive index measured below the gap by 3% on average."}, "notes": ["In a magnet one shift for all transitions is crude, and those within an ion's own shell, which colour many such crystals, are missing.", "The onsets share the error of HSE06's gap. In our tests on 44 magnetic insulators of 3d metals, HSE06 missed the measured gap, mostly an edge of absorption, by 0.7 eV on average, and was usually too wide.", "Coordinates of k are in the reciprocal axes of the conventional cell.", "The remaining notes are on the crystal's structure and ground state.", "Without a U, the gap in r²SCAN+rVV10 of a compound with moments on an open d shell can be several times too narrow.", "r²SCAN+rVV10 can choose the wrong magnetic order, or give one to a crystal that really has none."], "caution": "The crystal's structure or ground state is in some doubt; see the notes after the results.", "structure": {"cell": {"a": 7.044, "b": 8.67, "c": 10.092, "alpha": 79.69, "beta": 74.41, "gamma": 69.59}, "sites": [["N", "2i", 0.0938, 0.2189, 0.937], ["H", "2i", 0.0329, 0.9012, 0.3832], ["H", "2i", 0.1396, 0.7072, 0.6895], ["H", "2i", 0.1351, 0.2777, 0.427], ["H", "2i", 0.2008, 0.7298, 0.1948], ["H", "2i", 0.1776, -0.0056, 0.5276], ["H", "2i", 0.1862, 0.9457, 0.7539], ["H", "2i", 0.3056, 0.4961, 0.3663], ["H", "2i", 0.3607, 0.5605, 0.8541], ["H", "2i", 0.364, 0.9286, 0.3124], ["H", "2i", 0.3614, 0.898, 0.8372], ["H", "2i", 0.3697, 0.2089, 0.6], ["H", "2i", 0.4625, 0.3157, 0.0267], ["H", "2i", 0.4609, 0.7639, 0.5614], ["H", "2i", 0.5175, 0.6297, 0.4316], ["Ni", "1a", 0, 0, 0], ["C", "2i", 0.0343, 0.351, 0.8439], ["C", "2i", 0.0663, 0.6114, 0.7124], ["C", "2i", 0.0877, 0.3797, 0.3507], ["C", "2i", 0.1266, 0.6349, 0.2206], ["C", "2i", 0.1311, 0.4775, 0.8105], ["C", "2i", 0.1843, 0.5036, 0.316], ["C", "2i", 0.2413, 0.2122, 0.9986], ["C", "2i", 0.2887, 0.4638, 0.8773], ["C", "2i", 0.2927, 0.0671, 0.1036], ["C", "2i", 0.3437, 0.3312, 0.9718], ["C", "2i", 0.4905, 0.757, 0.4501], ["O", "2i", 0.116, 0.0549, 0.6106], ["O", "2i", 0.204, 0.9601, 0.1159], ["O", "2i", 0.2289, 0.8826, 0.8392], ["O", "2i", 0.3147, 0.8668, 0.4001], ["O", "2i", 0.4174, 0.0577, 0.1756]], "relaxed_in": "r²SCAN+rVV10", "starting_structure": "a measured one from the Crystallography Open Database"}, "values": {"refractive_index_at_long_wavelengths": 1.74, "electronic_permittivity": 3.03, "refractive_index_at_589_nm": 1.79, "refractive_index_at_589_nm_by_polarisation": {"at 50° from c": 1.5, "at 27° from b": 1.83, "at 40° from c": 2.0}, "birefringence_at_long_wavelengths": 0.444, "birefringence_at_589_nm": 0.504, "abbe_number": 21, "onset_of_direct_absorption_at_1_per_μm_eV": 3.88, "onset_above_band_gap_eV": 0.45, "onset_of_direct_absorption_at_10_per_μm_eV": 4.36, "direct_absorption_at_589_nm_per_μm": 0, "efficiency_of_an_ideal_solar_cell_0.5_μm_thick_by_direct_absorption_percent": 0.2}, "ground_state": {"method": "r²SCAN+rVV10", "program": "dft", "energy_above_hull_meV_per_atom": 139, "magnetic_order": "ferromagnetic", "kind_of_order_is_decided_in_this_method": false}, "notes_on_the_results": {"notes": ["Every transition is moved up by 1.44 eV, which makes the least direct gap 3.56 eV, as in HSE06. The band gap in HSE06 is 3.43 eV, and without a phonon or the flip of a spin nothing is absorbed between the two.", "The transition across r²SCAN+rVV10's least direct gap, at the zone-boundary point k = (0, 0.5, 0), is forbidden or nearly so: its Kane energy 2|p|²/m is under 0.01 eV. The first transition at that point whose mean Kane energy is 1 eV or more lies 1.34 eV higher.", "Direct absorption that is under 1 per μm, but can still matter in a thick piece, begins at the least direct gap of 3.56 eV.", "Some polarisation reaches 1 per μm at 3.86 eV, and each has done so by 4.28 eV. But they don't all reach it at once until 4.87 eV.", "Up to 11 eV, the mean ε₂, smoothed by 0.1 eV, has peaks of 1.1 at 4.4 eV, 3.7 at 5.0 eV, 2.2 at 6.4 eV and 1.4 at 8.7 eV.", "The remaining notes are on the crystal's structure and ground state.", "Its volume ends 10% smaller and its cell's c ends 6% shorter than in the measured structure from which it began. The calculation leaves out thermal and zero-point expansion.", "The magnetic order is undecided, since the lowest states are too close to rank with confidence. The spins lie 7.0 Å or more apart and hardly couple, so they would be paramagnetic at all but the lowest temperatures.", "The gap depends on the order: in r²SCAN+rVV10 and on the same k-points, another state, with opposed spins and no net moment, has a gap that is 0.06 eV wider."]}, "run_times": {"this_property": ["HSE06 single point with band energies (63 atoms, 12 k-points, bands at 6 k-points, spin-polarised): 74 s on 16 vCPUs (AMD EPYC).", "r²SCAN+rVV10 single point with independent-particle optics (63 atoms, 80 k-points, 40-point k-mesh for the optics, 250 bands, k·p interpolation between the k-points, spin-polarised): 2.1 min on 16 vCPUs (AMD EPYC).", "r²SCAN+rVV10 single point with independent-particle optics (63 atoms, 80 k-points, 1 k-point for the optics, 85 empty bands, spin-polarised): 2.5 min on 16 vCPUs (AMD EPYC).", "Together these used 93 vCPU-minutes."]}}